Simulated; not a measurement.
{"formula": "Cs3Sb2Br9", "space_group": "P-3m1", "property": "the band gap as a Kohn–Sham gap plus an explicit derivative discontinuity", "method": {"name": "the GLLB-SC potential, starting from the crystal as relaxed in r²SCAN+rVV10", "program": "GPAW 26.7.0", "run_in": "GLLB-SC", "in_general": "Kuisma and colleagues' potential (2010) models exact exchange, and jumps when an electron is added. It runs self-consistently on the ground state's structure, in any antiferromagnetic order, without spin–orbit coupling. Against measured gaps (Tran and Blaha's list, 2017), at measured cells, ours err by 0.35 eV without bias for 29 common s–p semiconductors. They average 0.8 eV too high for 19 wide-gap insulators, and 0.9 too low for four copper(I) compounds. GPAW gives the levels and the discontinuity, and our own scripts find the band edges. Any check in JDFTx uses pseudopotentials from an atomic solver of our own, since it can't read GPAW's files."}, "structure": {"cell": {"a": 7.829, "c": 9.668}, "sites": [["Cs", "1a", 0, 0, 0], ["Cs", "2d", "1/3", "2/3", 0.3305], ["Sb", "2d", "1/3", "2/3", 0.8087], ["Br", "3e", 0.5, 0, 0], ["Br", "6i", 0.1676, 0.8324, 0.6602]], "relaxed_in": "r²SCAN+rVV10", "starting_structure": "a measured one from the Crystallography Open Database"}, "values": {"band_gap_in_GLLB-SC_in_eV": 2.94, "excess_of_the_least_direct_gap_over_the_band_gap_in_GLLB-SC_in_eV": 0}, "notes_on_the_results": {"notes": ["Band gap in GLLB-SC, by GPAW, on the structure that r²SCAN+rVV10 gave: 2.94 eV, direct, at Γ.", "The Kohn–Sham levels lie 2.11 eV apart, and the derivative discontinuity raises the empty ones by 0.83 eV.", "Band gap in r²SCAN+rVV10 itself, by our DFT code in the ground state: 2.01 eV, direct, at Γ."]}, "run_times": {"this_calculation": ["GPAW, GLLB-SC ground state and band-edge search (14 atoms, 18 k-points): 6.0 min on 16 vCPUs (Intel Xeon)."]}}